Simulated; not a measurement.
{"formula": "Yb(SeO3)F", "space_group": "P2_1/c", "property": "a calculation that gave no result", "of": {"calculation": "the dielectric response"}, "method": {"name": "the dielectric response, for the crystal as relaxed in r²SCAN", "program": "dft"}, "notes": ["Perturbation theory here doesn't take r²SCAN with spin. So this calculation moves atoms for the vibrations and the Born charges, and takes the electronic permittivity from HSE06, or failing that from PBEsol. It also repeats the whole in PBEsol, for comparison.", "The remaining notes are on the crystal's structure and ground state.", "r²SCAN binds trivalent Yb too weakly, by about 0.6 eV for each Yb atom beyond its usual error, and divalent YbCl₂ by 0.4, in our tests against measurement. It also puts Yb's filled 4f levels too high, which narrows the gap of a compound of divalent Yb or closes it.", "Beside the open 4f shell of trivalent Ce, Eu or Yb, the gap in r²SCAN usually opens at the 4f levels, and was 4 to 8 times too narrow in our tests on five oxides.", "r²SCAN can choose the wrong magnetic order, or give one to a crystal that really has none."], "caution": "The crystal's structure or ground state is in some doubt; see the notes after the results.", "structure": {"cell": {"a": 6.512, "b": 6.893, "c": 7.083, "beta": 98.63}, "sites": [["Yb", "4e", 0.1378, 0.1364, 0.3256], ["Se", "4e", 0.353, 0.6188, 0.2896], ["O", "4e", 0.1776, 0.6941, 0.7792], ["O", "4e", 0.1745, 0.0295, 0.6469], ["O", "4e", 0.4828, 0.1845, 0.3615], ["F", "4e", 0.1632, 0.1205, 0.0243]], "relaxed_in": "r²SCAN", "starting_structure": "a calculated one from the Materials Project"}, "ground_state": {"method": "r²SCAN", "program": "dft", "energy_above_hull_meV_per_atom": 0, "magnetic_order": "ferromagnetic", "kind_of_order_is_decided_in_this_method": false}, "notes_on_the_results": {"notes": ["The electrons did not reach self-consistency.", "The remaining notes are on the crystal's structure and ground state.", "The magnetic order is undecided, since the lowest states are too close to rank with confidence.", "The gap depends on the order: in r²SCAN and on the same k-points, another state, with opposed spins and no net moment, has a gap that is 0.09 eV wider."]}, "run_times": {"this_calculation": ["r²SCAN single point with Berry-phase polarisation, 24 runs (24 atoms, 6×6×6 k-mesh, spin-polarised): 9.4 to 31 min each on 16 vCPUs (Intel Xeon), summing to 8.8 h.", "r²SCAN single point with Berry-phase polarisation (24 atoms, 6×6×6 k-mesh, spin-polarised): 29 min on 32 vCPUs (Intel Xeon).", "r²SCAN single point with Berry-phase polarisation, with its SCF unconverged, 14 runs (24 atoms, 6×6×6 k-mesh, spin-polarised): 12 to 36 min each on 16 vCPUs, summing to 5.9 h.", "Together these used 251 vCPU-hours."]}}